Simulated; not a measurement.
{"formula": "TiWRh6", "space_group": "P-6m2", "property": "plasma frequency and Fermi velocity", "method": {"name": "r²SCAN", "program": "The DFT code and BoltzTraP2 26.3.1", "known_error": "In our tests on 28 metals, its plasma frequencies missed the measured ones by 13% in the median and were mostly too high, most of all in the magnets Fe and FeSn, at 1.7 and 2.6 times the measured."}, "notes": ["BoltzTraP2 interpolated the bands from 2508 irreducible k-points. The sums over the Fermi surface are at 300 K, without spin–orbit coupling. The plasma frequency is Drude's, unscreened. All electrons are taken to have one mean free path λ, which isn't calculated. Correlations that make electrons heavier are left out."], "values": {"plasma_frequency_eV": 5.02, "rms_fermi_velocity_1e5_m_per_s": 4.71, "resistivity_times_mean_free_path_1e-16_ohm_m2": 9.67, "lowest_plasma_frequency_eV": 4.96, "highest_plasma_frequency_eV": 5.15, "resistivity_times_mean_free_path_along_best_axis_1e-16_ohm_m2": 8.92, "resistivity_times_mean_free_path_along_worst_axis_1e-16_ohm_m2": 10.1}, "structure": {"cell": {"a": 5.443, "c": 4.36}, "sites": [["Ti", "1a", 0, 0, 0], ["W", "1d", "1/3", "2/3", 0.5], ["Rh", "3j", 0.5004, 0.4996, 0], ["Rh", "3k", 0.8318, 0.1682, 0.5]], "relaxed_in": "r²SCAN", "starting_structure": "a calculated one from the Open Quantum Materials Database"}, "ground_state": {"method": "r²SCAN", "program": "dft", "energy_above_hull_meV_per_atom": 0, "magnetic_order": "none"}, "notes_on_the_results": {"notes": ["The plasma frequency is 4.96 eV in the ab plane and 5.15 along c, with a root mean square of 5.02. On their own k-mesh, these sums have 0.61 states per eV and atom at the Fermi level.", "The resistivity times λ is 10.1 × 10⁻¹⁶ Ω m² in the ab plane and 8.92 along c, with a harmonic mean of 9.67."]}, "run_times": {"this_property": ["r²SCAN single point with band energies, 2 runs (8 atoms, 441 k-points): 17 s (bands at 72 k-points) and 25 s (bands at 152 k-points) on 4 vCPUs (Intel Xeon).", "r²SCAN single point with band energies, 9 runs (8 atoms, 441 k-points): from 13 s (bands at 320 k-points) to 27 s (bands at 976 k-points) on 16 vCPUs (AMD EPYC), summing to 2.7 min.", "BoltzTraP2, band interpolation and Boltzmann transport, 5 runs (8 atoms): from 7 s (8 bands, 72 irreducible k-points) to 70 s (9 bands, 2,508 irreducible k-points) on 4 vCPUs (AMD EPYC), summing to 2.0 min.", "Together these used 54 vCPU-minutes."]}}